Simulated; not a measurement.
{"material": "Al₀.₃₇₅Ga₀.₆₂₅N/GaN on GaN(0001)", "family": "junctions of wurtzite nitrides and oxides", "design": {"substrate": "GaN", "face": "0001", "first": "Al0.375Ga0.625N", "second": "GaN"}, "junction": "Al₀.₃₇₅Ga₀.₆₂₅N/GaN on GaN(0001)", "substrate": "GaN", "face": "0001", "method": "VASP. Each layer is strained to the substrate's lattice and relaxed in r²SCAN+rVV10. Its band edges are HSE06's, plus the shift that spin–orbit coupling gives the valence edge in r²SCAN. A superlattice of the two, relaxed in r²SCAN, lines them up. An alloy's conduction edge is the centre of its lowest unfolded valley.", "check_against_measurements": {"summary": "Against ten measured wurtzite junctions, all with GaN or ZnO as one side, changes in the barrier for holes were worse than predicting none. That comes from ScAlN on GaN, which missed a second-hand value (Jin et al., 2020, as quoted by Lonergan et al., 2026) by 0.79 eV. Our DFT code gives the same barrier within 0.01, and the cause is unchecked. Scandium was left out of these rules after that was seen. The other nine missed by 0.07 on average, where their measured barriers average only 0.11 and none is over 0.25, so they miss the bar too. Of four barriers for electrons, two came out at about half the measured value, and one at over twice it. Larger barriers are unchecked, and the gaps weren't scored.", "properties": {"barrier for electrons": {"bar": "missed, with only four measured junctions against the six needed, which were 0.18 eV off on barriers that average 0.33", "least_change_taken_as_resolved": "0.35 eV"}, "barrier for holes": {"bar": "missed, with an error in a change of 0.25 eV, or 0.09 without one junction with scandium, where predicting no change has 0.17 and the bar is half of that", "least_change_taken_as_resolved": "0.35 eV"}}, "failed": {"barrier for holes, counting one junction with scandium, which was then left out of the family": "an error in a change of 0.25 eV, against a bar of 0.09 and 0.17 for predicting no change"}}, "limits": "The atoms are at rest and the interfaces abrupt. Each layer is taken as coherent and uniform, whether or not it could be grown so. This method's gaps are mostly too small, by up to about 0.3 eV in cubic III–V compounds, 0.5 in cubic II–VI ones and 0.9 in ZnO, so it can close a narrow gap that is really open. On this polar face the layers' polarisation gives them fields. The barriers are the steps at the interfaces, without those. An alloy's small cell can split its top valence bands without any strain, which lifts its valence edge. The small cell also mixes the valleys, so the conduction edge can lie 0.3 eV above the cell's lowest level, and is then uncertain by about 0.1. The line-up is the mean over two cuts of the alloy's cell, of which the first is shown.", "definition": "A barrier is the step in energy that a carrier meets in passing from the first layer into the second, as the mean of the superlattice's two interfaces. For electrons it is the second layer's conduction edge less the first's, and for holes the first layer's valence edge less the second's.", "barriers_eV": {"HSE06": {"electrons": -0.422, "holes": -0.234}, "HSE06 with spin–orbit coupling": {"electrons": -0.422, "holes": -0.236}}, "alignment_as_calculated": "of type I, with both carriers in the second layer, though its smaller barrier is near enough to zero for the method's error to change the type", "fields_along_0001_in_the_superlattices_layers_MV_per_cm": [1.9, -1.4], "first_layer": {"material": "Al0.375Ga0.625N", "cell": "one special quasirandom structure of 32 atoms", "unstrained_a_by_Vegards_law_A": 3.152, "mean_strain_in_plane_percent": 0.95, "strain_along_growth_axis_percent": -0.32, "mean_tensile_stress_in_plane_GPa": 4.6, "mean_bond_lengths_A": {"Al–N": 1.905, "Ga–N": 1.954}, "band_gap_eV": {"HSE06": 3.881, "HSE06 with spin–orbit coupling": 3.881}, "HSE06_valleys_above_conduction_edge_eV": {"Γ": [0.0], "U": [1.75, 1.75, 1.75], "K": [2.44], "M": [2.48, 2.48, 2.48]}, "r2SCAN_splitting_of_top_two_valence_bands_by_strain_and_the_cells_low_symmetry_eV": 0.099, "structure_before_relaxing": {"cell_A": [[6.364, 0.0, 0.0], [-3.182, 5.511, 0.0], [0.0, 0.0, 10.146]], "symbols": ["Al", "N", "Ga", "N", "Ga", "N", "Al", "N", "Ga", "N", "Al", "N", "Ga", "N", "Ga", "N", "Ga", "N", "Ga", "N", "Ga", "N", "Al", "N", "Ga", "N", "Ga", "N", "Al", "N", "Al", "N"], "positions_A": [[0.0, 1.837, 1.268], [0.0, 1.837, 3.171], [1.591, 0.919, 3.805], [1.591, 0.919, 0.634], [0.0, 1.837, 6.341], [0.0, 1.837, 8.244], [1.591, 0.919, 8.878], [1.591, 0.919, 5.707], [-1.591, 4.593, 1.268], [-1.591, 4.593, 3.171], [0.0, 3.674, 3.805], [0.0, 3.674, 0.634], [-1.591, 4.593, 6.341], [-1.591, 4.593, 8.244], [0.0, 3.674, 8.878], [0.0, 3.674, 5.707], [3.182, 1.837, 1.268], [3.182, 1.837, 3.171], [4.773, 0.919, 3.805], [4.773, 0.919, 0.634], [3.182, 1.837, 6.341], [3.182, 1.837, 8.244], [4.773, 0.919, 8.878], [4.773, 0.919, 5.707], [1.591, 4.593, 1.268], [1.591, 4.593, 3.171], [3.182, 3.674, 3.805], [3.182, 3.674, 0.634], [1.591, 4.593, 6.341], [1.591, 4.593, 8.244], [3.182, 3.674, 8.878], [3.182, 3.674, 5.707]]}, "structure_after_relaxing": {"cell_A": [[6.364, 0.0, 0.0], [-3.182, 5.511, 0.0], [0.0, 0.0, 10.171]], "symbols": ["Al", "N", "Ga", "N", "Ga", "N", "Al", "N", "Ga", "N", "Al", "N", "Ga", "N", "Ga", "N", "Ga", "N", "Ga", "N", "Ga", "N", "Al", "N", "Ga", "N", "Ga", "N", "Al", "N", "Al", "N"], "positions_A": [[-0.002, 1.834, 1.246], [-0.004, 1.877, 3.152], [1.586, 0.923, 3.79], [1.552, 0.937, 0.621], [-0.001, 1.841, 6.356], [0.001, 1.798, 8.308], [1.588, 0.919, 8.894], [1.592, 0.921, 5.737], [-1.595, 4.593, 1.25], [-1.559, 4.571, 3.209], [0.002, 3.669, 3.798], [0.002, 3.635, 0.662], [-1.585, 4.591, 6.354], [-1.621, 4.614, 8.312], [0.005, 3.674, 8.888], [0.036, 3.692, 5.708], [3.184, 1.838, 1.224], [3.185, 1.839, 3.176], [4.777, 0.92, 3.801], [4.812, 0.934, 0.611], [3.184, 1.835, 6.376], [3.182, 1.834, 8.344], [4.777, 0.913, 8.883], [4.772, 0.88, 5.758], [1.593, 4.595, 1.251], [1.557, 4.574, 3.203], [3.179, 3.675, 3.812], [3.179, 3.68, 0.59], [1.587, 4.592, 6.354], [1.622, 4.614, 8.257], [3.177, 3.679, 8.87], [3.148, 3.691, 5.768]]}}, "second_layer": {"material": "GaN", "cell": "four atoms", "unstrained_a_by_Vegards_law_A": 3.182, "mean_strain_in_plane_percent": 0.0, "strain_along_growth_axis_percent": -0.0, "mean_tensile_stress_in_plane_GPa": 0.0, "mean_bond_lengths_A": {"Ga–N": 1.947}, "band_gap_eV": {"HSE06": 3.224, "HSE06 with spin–orbit coupling": 3.223}, "HSE06_valleys_above_conduction_edge_eV": {"Γ": [-0.0], "U": [2.18, 2.18, 2.18], "K": [3.11], "M": [3.15, 3.15, 3.15]}, "r2SCAN_splitting_of_top_two_valence_bands_eV": 0.004, "structure_before_relaxing": {"cell_A": [[3.182, 0.0, 0.0], [-1.591, 2.756, 0.0], [0.0, 0.0, 5.181]], "symbols": ["Ga", "N", "Ga", "N"], "positions_A": [[0.0, 1.837, 1.295], [0.0, 1.837, 3.238], [1.591, 0.919, 3.886], [1.591, 0.919, 0.648]]}, "structure_after_relaxing": {"cell_A": [[3.182, 0.0, 0.0], [-1.591, 2.756, 0.0], [0.0, 0.0, 5.181]], "symbols": ["Ga", "N", "Ga", "N"], "positions_A": [[0.0, 1.837, 1.291], [0.0, 1.837, 3.243], [1.591, 0.919, 3.881], [1.591, 0.919, 0.652]]}}, "superlattice_before_relaxing": {"cell_A": [[6.364, 0.0, 0.0], [-3.182, 5.511, 0.0], [0.0, 0.0, 30.799]], "symbols": ["Al", "N", "Ga", "N", "Ga", "N", "Al", "N", "Ga", "N", "Al", "N", "Ga", "N", "Ga", "N", "Ga", "N", "Ga", "N", "Ga", "N", "Al", "N", "Ga", "N", "Ga", "N", "Al", "N", "Al", "N", "Al", "N", "Ga", "N", "Ga", "N", "Al", "N", "Ga", "N", "Ga", "N", "Ga", "N", "Ga", "N", "Ga", "N", "Ga", "N", "Ga", "N", "Ga", "N", "Ga", "N", "Ga", "N", "Ga", "N", "Ga", "N", "Ga", "N", "Ga", "N", "Ga", "N", "Ga", "N", "Ga", "N", "Ga", "N", "Ga", "N", "Ga", "N", "Ga", "N", "Ga", "N", "Ga", "N", "Ga", "N", "Ga", "N", "Ga", "N", "Ga", "N", "Ga", "N"], "positions_A": [[-0.002, 1.834, 1.246], [-0.004, 1.877, 3.152], [1.586, 0.923, 3.79], [1.552, 0.937, 0.621], [-0.001, 1.841, 6.356], [0.001, 1.798, 8.308], [1.588, 0.919, 8.894], [1.592, 0.921, 5.737], [-1.595, 4.593, 1.25], [-1.559, 4.571, 3.209], [0.002, 3.669, 3.798], [0.002, 3.635, 0.662], [-1.585, 4.591, 6.354], [-1.621, 4.614, 8.312], [0.005, 3.674, 8.888], [0.036, 3.692, 5.708], [3.184, 1.838, 1.224], [3.185, 1.839, 3.176], [4.777, 0.92, 3.801], [4.812, 0.934, 0.611], [3.184, 1.835, 6.376], [3.182, 1.834, 8.344], [4.777, 0.913, 8.883], [4.772, 0.88, 5.758], [1.593, 4.595, 1.251], [1.557, 4.574, 3.203], [3.179, 3.675, 3.812], [3.179, 3.68, 0.59], [1.587, 4.592, 6.354], [1.622, 4.614, 8.257], [3.177, 3.679, 8.87], [3.148, 3.691, 5.768], [-0.002, 1.834, 11.417], [-0.004, 1.877, 13.323], [1.586, 0.923, 13.961], [1.552, 0.937, 10.792], [-1.595, 4.593, 11.421], [-1.559, 4.571, 13.38], [0.002, 3.669, 13.969], [0.002, 3.635, 10.833], [3.184, 1.838, 11.395], [3.185, 1.839, 13.347], [4.777, 0.92, 13.972], [4.812, 0.934, 10.782], [1.593, 4.595, 11.422], [1.557, 4.574, 13.374], [3.179, 3.675, 13.983], [3.179, 3.68, 10.761], [0.0, 1.837, 16.547], [-0.0, 1.837, 18.499], [1.591, 0.919, 19.138], [1.591, 0.919, 15.909], [0.0, 1.837, 21.728], [-0.0, 1.837, 23.68], [1.591, 0.919, 24.318], [1.591, 0.919, 21.09], [0.0, 1.837, 26.909], [-0.0, 1.837, 28.861], [1.591, 0.919, 29.499], [1.591, 0.919, 26.27], [-1.591, 4.593, 16.547], [-1.591, 4.593, 18.499], [-0.0, 3.674, 19.138], [0.0, 3.674, 15.909], [-1.591, 4.593, 21.728], [-1.591, 4.593, 23.68], [-0.0, 3.674, 24.318], [0.0, 3.674, 21.09], [-1.591, 4.593, 26.909], [-1.591, 4.593, 28.861], [-0.0, 3.674, 29.499], [0.0, 3.674, 26.27], [3.182, 1.837, 16.547], [3.182, 1.837, 18.499], [4.773, 0.919, 19.138], [4.773, 0.919, 15.909], [3.182, 1.837, 21.728], [3.182, 1.837, 23.68], [4.773, 0.919, 24.318], [4.773, 0.919, 21.09], [3.182, 1.837, 26.909], [3.182, 1.837, 28.861], [4.773, 0.919, 29.499], [4.773, 0.919, 26.27], [1.591, 4.593, 16.547], [1.591, 4.593, 18.499], [3.182, 3.674, 19.138], [3.182, 3.674, 15.909], [1.591, 4.593, 21.728], [1.591, 4.593, 23.68], [3.182, 3.674, 24.318], [3.182, 3.674, 21.09], [1.591, 4.593, 26.909], [1.591, 4.593, 28.861], [3.182, 3.674, 29.499], [3.182, 3.674, 26.27]]}, "superlattice_after_relaxing": {"cell_A": [[6.364, 0.0, 0.0], [-3.182, 5.511, 0.0], [0.0, 0.0, 30.799]], "symbols": ["Al", "N", "Ga", "N", "Ga", "N", "Al", "N", "Ga", "N", "Al", "N", "Ga", "N", "Ga", "N", "Ga", "N", "Ga", "N", "Ga", "N", "Al", "N", "Ga", "N", "Ga", "N", "Al", "N", "Al", "N", "Al", "N", "Ga", "N", "Ga", "N", "Al", "N", "Ga", "N", "Ga", "N", "Ga", "N", "Ga", "N", "Ga", "N", "Ga", "N", "Ga", "N", "Ga", "N", "Ga", "N", "Ga", "N", "Ga", "N", "Ga", "N", "Ga", "N", "Ga", "N", "Ga", "N", "Ga", "N", "Ga", "N", "Ga", "N", "Ga", "N", "Ga", "N", "Ga", "N", "Ga", "N", "Ga", "N", "Ga", "N", "Ga", "N", "Ga", "N", "Ga", "N", "Ga", "N"], "positions_A": [[-0.001, 1.841, 1.258], [-0.003, 1.882, 3.159], [1.585, 0.923, 3.799], [1.553, 0.936, 0.653], [-0.001, 1.842, 6.364], [0.001, 1.8, 8.311], [1.588, 0.921, 8.898], [1.592, 0.922, 5.742], [-1.586, 4.588, 1.262], [-1.556, 4.57, 3.217], [0.003, 3.67, 3.812], [-0.0, 3.631, 0.639], [-1.585, 4.592, 6.363], [-1.621, 4.615, 8.316], [0.006, 3.676, 8.895], [0.037, 3.693, 5.715], [3.184, 1.836, 1.249], [3.184, 1.84, 3.192], [4.778, 0.919, 3.81], [4.811, 0.937, 0.649], [3.184, 1.836, 6.383], [3.182, 1.835, 8.345], [4.777, 0.915, 8.888], [4.773, 0.88, 5.763], [1.586, 4.59, 1.257], [1.555, 4.572, 3.208], [3.178, 3.677, 3.824], [3.183, 3.677, 0.627], [1.587, 4.593, 6.363], [1.622, 4.616, 8.261], [3.177, 3.68, 8.877], [3.147, 3.693, 5.775], [-0.001, 1.834, 11.418], [-0.001, 1.877, 13.317], [1.584, 0.924, 13.97], [1.552, 0.939, 10.789], [-1.595, 4.597, 11.422], [-1.559, 4.575, 13.375], [-0.001, 3.668, 13.961], [0.002, 3.637, 10.836], [3.183, 1.839, 11.4], [3.182, 1.839, 13.347], [4.779, 0.924, 13.973], [4.811, 0.936, 10.782], [1.594, 4.598, 11.427], [1.558, 4.576, 13.378], [3.182, 3.676, 13.983], [3.179, 3.681, 10.763], [-0.0, 1.845, 16.547], [-0.0, 1.84, 18.5], [1.59, 0.917, 19.131], [1.588, 0.92, 15.921], [-0.0, 1.836, 21.721], [-0.0, 1.836, 23.675], [1.592, 0.918, 24.308], [1.59, 0.917, 21.085], [0.0, 1.835, 26.892], [0.0, 1.835, 28.843], [1.586, 0.918, 29.492], [1.592, 0.918, 26.261], [-1.583, 4.589, 16.541], [-1.588, 4.591, 18.496], [-0.0, 3.674, 19.137], [-0.001, 3.67, 15.861], [-1.592, 4.592, 21.721], [-1.592, 4.592, 23.675], [-0.0, 3.673, 24.309], [-0.0, 3.674, 21.089], [-1.59, 4.593, 26.896], [-1.589, 4.594, 28.851], [-0.0, 3.67, 29.483], [-0.0, 3.673, 26.262], [3.181, 1.836, 16.553], [3.182, 1.836, 18.504], [4.773, 0.917, 19.131], [4.775, 0.921, 15.922], [3.182, 1.837, 21.717], [3.182, 1.837, 23.672], [4.772, 0.918, 24.309], [4.774, 0.917, 21.085], [3.182, 1.834, 26.899], [3.182, 1.833, 28.856], [4.778, 0.919, 29.49], [4.772, 0.918, 26.262], [1.582, 4.589, 16.541], [1.587, 4.591, 18.495], [3.182, 3.675, 19.129], [3.182, 3.673, 15.929], [1.592, 4.592, 21.721], [1.592, 4.592, 23.675], [3.182, 3.673, 24.311], [3.182, 3.675, 21.084], [1.59, 4.593, 26.896], [1.589, 4.594, 28.851], [3.182, 3.675, 29.477], [3.182, 3.672, 26.266]]}, "run_times": ["r²SCAN+rVV10 relaxation of a strained layer in VASP, 2 runs (4 to 32 atoms): 84 to 1,183 s each on 16 vCPUs (AMD EPYC, Intel Xeon).", "r²SCAN and HSE06 levels of a strained layer in VASP, 2 runs (4 to 32 atoms): 319 to 1,514 s each on 16 vCPUs (AMD EPYC, Intel Xeon).", "r²SCAN levels of a strained layer, without and with spin–orbit coupling, in VASP, 2 runs (4 to 32 atoms): 88 to 858 s each on 16 vCPUs (AMD EPYC).", "r²SCAN relaxation of the superlattice in VASP, 2 runs (96 atoms): 807 to 1,300 s each on 60 vCPUs (AMD EPYC)."]}